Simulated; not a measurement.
{"formula": "Ba2B10O17", "space_group": "P-1", "property": "dielectric response", "method": {"name": "r²SCAN perturbation theory, at 0 K", "program": "dft", "known_error": "In our tests against measurements, in r²SCAN, electronic permittivities of main-group and closed-shell compounds were typically 4% too high (65 crystals), and static ones under 20 were 4% off (85, mostly measured at room temperature)."}, "notes": ["The indices and the reflectance, at normal incidence, hold well below the gap and above the vibrations, and the polarisability is by Clausius and Mossotti's relation. A single permittivity is a mean over directions, and the single index and the reflectance follow from the mean electronic permittivity. The principal indices are listed lowest first, and the birefringence is their spread.", "Tensors have x along a and y in the plane of a and b, and a Born tensor is that of the atom at its site's listed position, with a row for each direction of the field. An element's sites are numbered in the structure's order.", "The listed frequencies are harmonic, at Γ and transverse, with each degenerate set given once. Stability away from Γ wasn't calculated.", "The remaining notes are on the crystal's structure and ground state.", "The gap in r²SCAN is typically 20 to 30% too narrow, by our tests."], "values": {"static_permittivity": 6.77, "electronic_permittivity": 2.7, "ionic_permittivity": 4.06, "refractive_index": 1.64, "principal_refractive_indices": [1.605, 1.645, 1.683], "birefringence": 0.078, "reflectance_below_the_gap": 0.059, "electronic_polarisability_Å3_per_formula_unit": 27.1, "static_permittivity_tensor": [[6.66, 0.33, -0.17], [0.33, 7.03, -0.12], [-0.17, -0.12, 6.61]], "electronic_permittivity_tensor": [[2.7, -0.05, 0.03], [-0.05, 2.61, -0.06], [0.03, -0.06, 2.8]], "born_charges_e": [{"site": "Ba1", "mean": 2.7, "tensor": [[2.56, -0.2, -0.04], [-0.2, 2.62, -0.04], [0.02, -0.08, 2.92]]}, {"site": "Ba2", "mean": 2.7, "tensor": [[2.75, -0.06, -0.03], [-0.1, 2.55, -0.09], [-0.03, -0.09, 2.79]]}, {"site": "B1", "mean": 2.57, "tensor": [[2.81, -0.13, 0.15], [-0.08, 2.65, -0.09], [0.21, -0.15, 2.27]]}, {"site": "B2", "mean": 2.49, "tensor": [[2.66, -0.2, -0.14], [0.01, 2.47, -0.28], [-0.14, 0, 2.34]]}, {"site": "B3", "mean": 2.32, "tensor": [[2.95, -0.12, -0.19], [-0.08, 1.11, -0.36], [0.03, -0.58, 2.89]]}, {"site": "B4", "mean": 2.27, "tensor": [[1.27, -0.46, 0.42], [-0.69, 2.65, -0.01], [0.38, 0.33, 2.88]]}, {"site": "B5", "mean": 2.25, "tensor": [[2.59, -0.06, 0.18], [-0.03, 1.46, -0.48], [0.26, -0.7, 2.68]]}, {"site": "B6", "mean": 2.23, "tensor": [[1.2, -0.56, -0.01], [-0.69, 2.63, -0.23], [-0.25, 0.09, 2.87]]}, {"site": "B7", "mean": 2.29, "tensor": [[2.99, -0.01, 0.23], [-0.09, 0.99, 0.14], [-0.24, 0.01, 2.9]]}, {"site": "B8", "mean": 2.14, "tensor": [[2.49, 0.32, 0.47], [0.33, 1.4, -0.7], [0.41, -0.99, 2.54]]}, {"site": "B9", "mean": 2.52, "tensor": [[2.51, -0.09, -0.41], [0.08, 2.53, -0.17], [-0.08, -0.07, 2.51]]}, {"site": "B10", "mean": 2.54, "tensor": [[2.63, -0.12, 0.4], [-0.17, 2.55, 0.01], [0.21, -0.17, 2.44]]}, {"site": "O1", "mean": -1.67, "tensor": [[-2.13, 0.05, -0.45], [0.05, -1.12, 0.45], [-0.5, 0.46, -1.74]]}, {"site": "O2", "mean": -1.76, "tensor": [[-2.28, 0.36, 0.68], [0.32, -1.2, 0.13], [0.68, 0.14, -1.81]]}, {"site": "O3", "mean": -1.7, "tensor": [[-1.15, 0.2, 0.1], [0.22, -2.48, -0.12], [0.19, -0.3, -1.48]]}, {"site": "O4", "mean": -1.69, "tensor": [[-1.17, 0.45, -0.23], [0.54, -2.52, 0.24], [-0.24, 0.13, -1.39]]}, {"site": "O5", "mean": -1.66, "tensor": [[-1.68, -0.21, 0.27], [-0.24, -1.33, 0.4], [0.31, 0.44, -1.98]]}, {"site": "O6", "mean": -1.7, "tensor": [[-1.39, 0.18, 0.15], [0.2, -0.86, 0.15], [0.19, 0.3, -2.83]]}, {"site": "O7", "mean": -1.77, "tensor": [[-2.26, -0.06, 0.23], [-0.11, -1.45, -0.13], [0.1, -0.15, -1.61]]}, {"site": "O8", "mean": -1.76, "tensor": [[-2.18, -0.26, -0.72], [-0.34, -1.15, 0], [-0.62, 0.13, -1.95]]}, {"site": "O9", "mean": -1.67, "tensor": [[-1.0, 0.08, -0.36], [0.1, -1.22, 0.39], [-0.43, 0.46, -2.79]]}, {"site": "O10", "mean": -1.75, "tensor": [[-2.29, -0.14, -0.03], [-0.15, -1.39, -0.08], [-0.04, -0.09, -1.58]]}, {"site": "O11", "mean": -1.67, "tensor": [[-1.05, 0.19, -0.1], [0.22, -1.16, 0.39], [0.03, 0.45, -2.81]]}, {"site": "O12", "mean": -1.68, "tensor": [[-1.14, 0.53, -0.2], [0.56, -2.47, 0.28], [-0.18, 0.22, -1.42]]}, {"site": "O13", "mean": -1.76, "tensor": [[-1.04, 0.12, 0.04], [0.15, -2.62, -0.35], [0.03, -0.43, -1.62]]}, {"site": "O14", "mean": -1.68, "tensor": [[-1.69, 0.09, 0.25], [0.04, -1.18, 0.56], [0.21, 0.52, -2.18]]}, {"site": "O15", "mean": -1.76, "tensor": [[-2.49, 0.06, -0.58], [-0.02, -1.29, -0.28], [-0.53, -0.16, -1.5]]}, {"site": "O16", "mean": -1.69, "tensor": [[-2.54, 0.21, 0.45], [0.28, -1.09, -0.2], [0.46, -0.18, -1.43]]}, {"site": "O17", "mean": -1.65, "tensor": [[-1.93, -0.13, -0.56], [-0.12, -1.09, 0.48], [-0.46, 0.47, -1.94]]}], "infrared_active_frequencies_cm-1": [64, 72, 79, 91, 99, 119, 128, 138, 145, 154, 166, 177, 190, 195, 213, 217, 232, 251, 270, 285, 294, 316, 341, 352, 359, 377, 382, 389, 415, 453, 469, 480, 491, 501, 523, 542, 565, 586, 605, 616, 627, 638, 644, 649, 662, 673, 680, 694, 713, 729, 738, 744, 747, 756, 837, 854, 865, 883, 909, 913, 930, 934, 945, 978, 1008, 1019, 1047, 1057, 1093, 1104, 1110, 1139, 1276, 1315, 1317, 1337, 1348, 1353, 1375, 1395, 1409, 1414, 1430, 1446], "permittivity_that_each_adds": [0.09, 0.01, 0.76, 0.18, 0.27, 0.59, 0.3, 0.08, 0.04, 0.16, 0.05, 0.0, 0.04, 0.03, 0.01, 0.0, 0.01, 0.0, 0.0, 0.0, 0.0, 0.0, 0.0, 0.0, 0.0, 0.0, 0.0, 0.0, 0.0, 0.01, 0.0, 0.0, 0.01, 0.0, 0.02, 0.0, 0.0, 0.0, 0.03, 0.02, 0.01, 0.01, 0.03, 0.0, 0.04, 0.02, 0.03, 0.02, 0.0, 0.02, 0.02, 0.01, 0.01, 0.01, 0.01, 0.01, 0.05, 0.04, 0.13, 0.03, 0.09, 0.04, 0.07, 0.03, 0.06, 0.02, 0.12, 0.01, 0.08, 0.0, 0.0, 0.02, 0.03, 0.08, 0.01, 0.0, 0.01, 0.04, 0.08, 0.02, 0.0, 0.02, 0.0, 0.0], "other_optical_frequencies_cm-1": [40, 56, 75, 81, 89, 97, 105, 115, 118, 129, 136, 146, 154, 160, 169, 179, 191, 208, 224, 233, 248, 261, 288, 304, 327, 340, 356, 371, 377, 384, 395, 432, 456, 461, 471, 486, 506, 527, 536, 563, 580, 593, 602, 629, 635, 639, 643, 668, 679, 697, 705, 713, 724, 739, 748, 801, 809, 824, 828, 862, 897, 913, 916, 926, 931, 934, 949, 996, 1020, 1062, 1081, 1096, 1108, 1117, 1156, 1288, 1314, 1328, 1330, 1343, 1352, 1357, 1361, 1384, 1405, 1447, 1464], "highest_polar_longitudinal_frequency_cm-1": 1493}, "structure": {"cell": {"a": 6.732, "b": 9.926, "c": 10.116, "alpha": 76.09, "beta": 82.74, "gamma": 72.88}, "sites": [["Ba", "2i", 0.2279, 0.4775, 0.2097], ["Ba", "2i", 0.2477, 0.0219, 0.278], ["B", "2i", 0.0142, 0.7686, 0.4742], ["B", "2i", 0.1356, 0.2497, 0.9798], ["B", "2i", 0.2164, 0.7069, 0.8839], ["B", "2i", 0.2365, 0.5045, 0.5308], ["B", "2i", 0.247, 0.1071, 0.6979], ["B", "2i", 0.2698, 0.9905, 0.9532], ["B", "2i", 0.2727, 0.7991, 0.6299], ["B", "2i", 0.3008, 0.3894, 0.7828], ["B", "2i", 0.3577, 0.2436, 0.4765], ["B", "2i", 0.5038, 0.729, 0.0108], ["O", "2i", 0.0509, 0.1337, 0.6602], ["O", "2i", 0.0706, 0.6654, 0.9774], ["O", "2i", 0.1343, 0.0976, 0.0087], ["O", "2i", 0.121, 0.6242, 0.4482], ["O", "2i", 0.1603, 0.3117, 0.8327], ["O", "2i", 0.1564, 0.7767, 0.7538], ["O", "2i", 0.1668, 0.2311, 0.4301], ["O", "2i", 0.1674, 0.8293, 0.5153], ["O", "2i", 0.2491, 0.498, 0.6675], ["O", "2i", 0.2949, 0.2629, 0.0552], ["O", "2i", 0.3216, 0.0087, 0.8155], ["O", "2i", 0.3642, 0.8659, 0.0396], ["O", "2i", 0.3462, 0.3953, 0.4693], ["O", "2i", 0.3976, 0.1577, 0.6145], ["O", "2i", 0.4157, 0.6702, 0.9194], ["O", "2i", 0.4742, 0.8022, 0.6258], ["O", "2i", 0.469, 0.374, 0.8519]], "relaxed_in": "r²SCAN", "starting_structure": "a measured one from the Crystallography Open Database"}, "ground_state": {"method": "r²SCAN", "program": "dft", "energy_above_hull_meV_per_atom": 0, "magnetic_order": "none"}, "notes_on_the_results": {"notes": ["Of the 4.06 that the ions add to the mean permittivity, 0.76 comes from the vibration at 79 cm⁻¹ (kinetic energy 59% Ba and 33% O) and 0.59 from that at 119 cm⁻¹ (56% Ba and 34% O). The polar vibrations' mean frequency, weighted by what each adds and taken over inverse squares, is 126 cm⁻¹. That leaves out those under 72 cm⁻¹, which together add only 0.09.", "The lowest optical vibration's kinetic energy is 49% O and 42% Ba, and the highest one's 67% B and 33% O.", "The structure's symmetry forbids piezoelectricity."]}, "run_times": {"this_property": ["r²SCAN DFPT Γ-point phonons, permittivity and Born charges with their ground state (58 atoms, 18 k-points, further k-points of its own for the field's response): 3.4 min on 16 vCPUs (AMD EPYC)."]}}